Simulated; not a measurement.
{"formula": "Ba3PdP4", "space_group": "Immm", "property": "orbital make-up of the electronic states", "method": {"name": "r²SCAN+rVV10, with Löwdin's projections of the states", "program": "our DFT code", "known_error": "In our tests on 61 crystals, our DFT code and VASP agreed within 0.05 eV on a centre and 1 point on a share nine times in ten, but another choice of orbitals often changes a share by 10 to 60% of itself, and typically moves a centre by 0.1 eV, or by 0.3 for an early metal's d and 0.7 for a metal's p."}, "notes": ["Our DFT code projects the states on free atoms' orbitals, made orthogonal by Löwdin's method, and our own script averages over energy, so counts and shares are approximate.", "A shell's centre is the mean energy of the middle 80% of its filled states, over all its element's atoms, and its marks are the means around their 10% and 90% points. Its count includes its share of the bonds, so a formally empty shell has one too.", "Energies are from the Fermi level, and states are counted down to −12 eV, or −17 for Ba 5p and P 3p. A shell may have gaps between its marks, so its centre is a mean and needn't be a level. Weight in a distant band can pull a mark far out, and the centre too.", "Densities of states are of both spins, and are converged to about 5%, except beside narrow peaks and in dips. Those at the Fermi level are averaged over about 0.1 eV, so beside a steep edge they take in its tail.", "The rest of the states lies in shells that aren't named, such as most elements' outer s, or in no orbital, as between the atoms. Most metals' empty p shells aren't projected on, so their neighbours' counts and shares take in part of that weight.", "The empty d shell of Ba is projected on for the shares, and not for the counts.", "The d shell of Ba is wide enough to take in part of the neighbours' states, so its weight at the Fermi level can be too high.", "These states are calculated without spin–orbit coupling, which would split Ba 5p."], "structure": {"cell": {"a": 5.023, "b": 5.484, "c": 15.839}, "sites": [["Ba", "2a", 0, 0, 0], ["Ba", "4j", 0.5, 0, 0.3097], ["Pd", "2c", 0.5, 0.5, 0], ["P", "8l", 0, 0.2961, 0.3859]], "relaxed_in": "r²SCAN+rVV10", "starting_structure": "a calculated one from the Alexandria database"}, "values": {"filled_shells": {"Ba 5p": {"electrons_per_atom": 6.0, "centre_eV": -13.74, "lower_mark_eV": -14.3, "upper_mark_eV": -12.6}, "Pd 4d": {"electrons_per_atom": 9.2, "centre_eV": -3.59, "lower_mark_eV": -5.5, "upper_mark_eV": -2.2}, "P 3p": {"electrons_per_atom": 4.2, "centre_eV": -3.0, "lower_mark_eV": -7.2, "upper_mark_eV": -0.9}}, "states_at_the_fermi_level_per_eV_per_atom": 0.24, "mean_states_per_eV_per_atom_in_ranges_from_the_fermi_level": {"−1.5 to 0 eV": 0.38, "−0.3 to 0 eV": 0.24, "0 to 0.3 eV": 0.33, "0 to 1.5 eV": 0.38}, "shares_at_the_fermi_level_percent": {"P 3p": 48, "Ba 5d": 27, "Pd 4d": 15, "the rest": 9}, "states_at_the_fermi_level_per_eV_per_atom_of_its_element": {"Ba 5d": 0.17, "Pd 4d": 0.29, "P 3p": 0.23}}, "ground_state": {"method": "r²SCAN+rVV10", "program": "our DFT code", "energy_above_hull_meV_per_atom": 72, "magnetic_order": "none"}, "notes_on_the_results": {"notes": ["Within 1.5 eV of the Fermi level the density of states, per eV and atom and averaged over about 0.1 eV, is highest (0.63) at −0.90 eV. It stays above half of that from −1.08 to −0.28 eV. Within 1.5 eV of the Fermi level it is lowest (0.13) at +0.70 eV."]}, "run_times": {"this_property": ["Our DFT code, r²SCAN+rVV10 single point with density of states, 2 runs (8 atoms, 8×8×8 k-mesh, 14×14×14 k-mesh for the density of states): 30 to 33 s each on 16 vCPUs (AMD EPYC).", "Of these, the runs added for the analysis of the shells (methods run: r²SCAN+rVV10) used 8.0 vCPU-minutes.", "Of these, the runs added for the analysis of the Fermi level (methods run: r²SCAN+rVV10) used 8.8 vCPU-minutes.", "A calculation may also rest on runs that weren't added for it."]}}